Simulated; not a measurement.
{"formula": "Y7CoS5", "space_group": "Cmcm", "property": "altermagnetism and spin splitting", "method": {"name": "r²SCAN", "program": "dft", "known_error": "Its classing of a given order agreed with a second analysis for all 137 antiferromagnets in our tests, so it is as sure as the calculated order and structure."}, "notes": ["The remaining notes are on the crystal's structure and ground state.", "r²SCAN can give a metal moments that are too large, or that the real one lacks, and can choose the wrong order."], "caution": "The crystal's structure or ground state is in some doubt; see the notes after the results.", "values": {"is_altermagnet": false, "largest_spin_moment_within_a_sphere_μB": 1.62}, "structure": {"cell": {"a": 3.848, "b": 12.88, "c": 23.532}, "sites": [["Y", "4c", 0, 0.4642, 0.25], ["Y", "8f", 0, 0.0901, 0.612], ["Y", "8f", 0, 0.1929, 0.1789], ["Y", "8f", 0, 0.3626, 0.5363], ["Co", "4c", 0, 0.8027, 0.25], ["S", "4a", 0, 0, 0], ["S", "8f", 0, 0.2757, 0.0708], ["S", "8f", 0, 0.4493, 0.6411]], "relaxed_in": "r²SCAN", "starting_structure": "a calculated one from the Alexandria database"}, "ground_state": {"method": "r²SCAN", "program": "dft", "energy_above_hull_meV_per_atom": 5, "magnetic_order": "antiferromagnetic", "kind_of_order_is_decided_in_this_method": false}, "notes_on_the_results": {"notes": ["In the calculated order, spins are parallel out to 11.58 Å, and opposed in half of the Co–Co pairs at 12.00 Å and in half at 12.82 Å. The real crystal's pattern can be another.", "It isn't an altermagnet, since a translation takes one spin's atoms to the other's, which makes the two spins' bands the same at every k-point. None of the orders that were searched is one.", "The remaining notes are on the crystal's structure and ground state.", "The magnetic order is undecided, since the lowest states are too close to rank with confidence."]}}